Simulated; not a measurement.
{"subject": "Diffusion of one V adatom on monolayer WS₂", "series": ["Adatoms on monolayer WS₂, in which the adatom changes", "V adatoms on free-standing monolayers, in which the monolayer changes"], "substrate": "The cell has W₁₆S₃₂ and one adatom, in 12.68 × 12.68 Å at 60°, and is 18.6 Å high. The sheet is free-standing, with no atom held, and its unstrained r²SCAN+rVV10 lattice constant is 3.170 Å. The clean slab was relaxed in each semilocal method, also from one random shake, which found nothing lower by over 0.02 eV.", "method": {"r²SCAN+rVV10": "Plane-wave PAW in the DFT code, with a cutoff of 450 eV (the middle of a smooth one), 2 × 2 k-points centred on Γ, Gaussian smearing of 0.01 eV extrapolated to zero, and a dipole correction. Spin is collinear, with a free moment. Each site and saddle is converged to 0.03 eV/Å on DFT's own forces, and each saddle's DFT curvature along its path is negative or nearly zero, unless a doubt says otherwise. Forces had an SCF tolerance of 1e-6 eV an atom, which is looser than the default. Each energy had the default, and the program's search for lower electronic states.", "rev-vdW-DF2": "Converged in the same way at its own lattice constant (+0.1%), with a cutoff of 420 eV. Its points began at r²SCAN+rVV10's, and it had no search of its own for other sites or paths.", "PBEsol": "Converged in the same way at its own lattice constant (-0.8%), with a cutoff of 420 eV. Its points began at r²SCAN+rVV10's, and it had no search of its own for other sites or paths.", "HSE06+D3(BJ)": "Single points on r²SCAN+rVV10's structures, at 420 eV, with the search for lower electronic states. D3 has its published weights, under which its coefficients can jump along a path, so the barriers are HSE06's without it. Only each route's highest saddle was repeated.", "search": "The learned potential PET-OMat-S v1.0.0, corrected to this case's 21 r²SCAN+rVV10 points, proposed the structures. From 6 unlike places it found 2 sites and traced 2 paths between sites. Exchange with the surface's atoms isn't covered. Every energy here is DFT's, but which sites a saddle joins, and the stability of each point in other directions, rest on that corrected potential.", "left_out": "The energies have no zero-point or thermal part, and no spin–orbit coupling. The cell is neutral, and the surface has no defects but those named."}, "known_errors": ["Against 87 measured barriers on flat faces, mostly of metals, r²SCAN+rVV10's median error is 26% (0.08 eV), more often too high than too low, which misses our mark of 20%. Between cases that share an adatom or a substrate and differ by over 0.1 eV, it has the right order in 169 of 186 pairs, with a mean error of 47% of the mean difference. The measurements have errors too, and those of different laboratories sometimes differ severalfold. Only 9 of them aren't on metals (Ge(001), Si(001), TiO2(110), graphene), and there the median error is 31% (0.09 eV), or 26% in PBEsol.", "Against 26 measured adsorption energies of metal atoms, nearly all on metals, r²SCAN+rVV10's median error is 26% (0.53 eV; always guessing the measured median gives 15%), and it binds too strongly in 21. That misses our mark of 10%.", "A harder search from other starts, begun on another potential, was made for 10 random cases of this sort. It changed 1 of 8 barriers by over 0.03 eV (+0.03 eV), and 1 more had a value in only one of the searches. Rearranged structures are only met by chance, and it met one over 0.1 eV below the usual search's lowest in none of those cases. In one its lowest site was 0.4 eV (15%) higher.", "In 5 random cases on sheets, a wider cell changed barriers by a mean of 0.01 eV (2% of their mean size) and at most 0.02 eV, and adsorption energies by a mean of 0.03 eV (1% of their mean size) and at most 0.08 eV. In 1 case the larger cell gave no barrier."], "meanings": "An adsorption energy is from the clean slab and the free atom, and is negative where the atom binds. A barrier for hopping is the highest saddle on the lowest route that was found from the adatom's lowest site to a copy of it, less that site's energy. A structure counts as rearranged, and not as a site, if an atom of the slab has left its place, or if the adatom lies over 2 Å below where it would touch the slab from above (by covalent radii).", "energies_eV": {"barrier for hopping, in the easiest direction": {"r²SCAN+rVV10": 0.587, "HSE06": 0.421}, "adsorption energy": {"r²SCAN+rVV10": -1.929, "HSE06+D3(BJ)": -1.685}}, "agreement_between_methods": ["The barrier for hopping spans 0.361 eV among these 4 methods, or 59% of their mean size.", "The adsorption energy spans 0.809 eV among these 4 methods, or 39% of their mean size.", "They agree on the sign of each energy that more than one of them gives."], "rates_per_second": {"about": "At 25, 100, 250 and 400 °C, for crossing one copy of that saddle from the site that its barrier counts from, by transition-state theory with no tunnelling or recrossing. Every method takes r²SCAN+rVV10's prefactors, which treat the adatom alone, on a held slab, as a quantum harmonic oscillator. The prefactors haven't been checked against measurements, and an error of 0.1 eV in a barrier changes a rate 49-fold at 25 °C and 5.6-fold at 400 °C.", "hopping, in the easiest direction": {"prefactor": "1.1e13, 1.1e13, 1.1e13, 1.1e13 (from vibrations of 5.7, 5.7 and 6.8 THz at the site, and 4.4 and 4.7 THz across the saddle)", "r²SCAN+rVV10": "1.4e3, 1.3e5, 2.4e7, 4.3e8", "rev-vdW-DF2": "5.4e1, 9.8e3, 3.8e6, 1.0e8", "PBEsol": "6.8e-1, 3.0e2, 3.2e5, 1.5e7", "HSE06": "8.7e5, 2.3e7, 9.5e8, 7.5e9", "fastest_over_slowest": "1.3e6, 7.5e4, 3.0e3, 5.0e2"}}, "routes_in_r²SCAN+rVV10": {"barrier for hopping, in the easiest direction": "Routes of this height span the whole plane. On the corrected potential one of them has 2 moves, of 1.9 and 1.9 Å, and advances by (-1.6, -2.8) Å."}, "sites_and_saddles_in_r²SCAN+rVV10": {"lowest site": {"place": "the site above W", "nearest_neighbours_A": "3 S at 2.31, 1 W at 2.87", "height_over_the_clean_slab's_outermost_atom_A": 1.35, "most_displaced_atom_of_the_slab": "S, by 0.10 Å", "adatom's_Bader_charge_e": 0.97, "adatom's_Hirshfeld_moment_muB": 3.28, "cell's_moment_muB": 5.0, "highest_filled_and_lowest_empty_level_at_the_sampled_k_points_from_the_vacuum_eV": {"r²SCAN+rVV10": [-4.04, -3.26], "HSE06+D3(BJ)": [-4.17, -2.98]}, "atoms_around_the_adatom_A": "V 0.00 0.00 0.00; S -1.66 0.96 -1.29; S 0.00 -1.91 -1.28; S 1.66 0.96 -1.29; W 0.00 0.00 -2.87; S -3.18 -1.84 -1.35; S 0.00 3.67 -1.35; S 3.18 -1.84 -1.35"}, "saddle of the hop": {"energy_over_the_lowest_site_eV": 0.587, "place": "0.6 Å from a hexagon's centre", "nearest_neighbours_A": "2 S at 2.37", "height_over_the_clean_slab's_outermost_atom_A": 1.69, "most_displaced_atom_of_the_slab": "S, by 0.07 Å", "adatom's_Bader_charge_e": 0.72, "adatom's_Hirshfeld_moment_muB": 3.77, "cell's_moment_muB": 5.0, "highest_filled_and_lowest_empty_level_at_the_sampled_k_points_from_the_vacuum_eV": {"r²SCAN+rVV10": [-4.03, -3.58], "HSE06+D3(BJ)": [-3.92, -3.24]}, "adatom's_rough_share_of_the_motion_along_the_path": 0.95, "atoms_around_the_adatom_A": "V 0.00 0.00 0.00; S 0.54 1.59 -1.67; S -1.11 -1.26 -1.67; S 2.05 -1.19 -1.65; W -1.08 0.62 -3.24; S -2.67 1.54 -1.67; W 2.08 0.63 -3.24; W 0.49 -2.13 -3.24"}, "other site 1": {"energy_over_the_lowest_site_eV": 0.577, "place": "a hexagon's centre", "nearest_neighbours_A": "1 S at 2.50, 2 S at 2.51", "height_over_the_clean_slab's_outermost_atom_A": 1.74, "most_displaced_atom_of_the_slab": "S, by 0.05 Å", "adatom's_Bader_charge_e": 0.72, "adatom's_Hirshfeld_moment_muB": 3.78, "cell's_moment_muB": 5.0, "highest_filled_and_lowest_empty_level_at_the_sampled_k_points_from_the_vacuum_eV": {"r²SCAN+rVV10": [-4.02, -3.64]}, "atoms_around_the_adatom_A": "V 0.00 0.00 0.00; S 0.00 1.80 -1.74; S -1.59 -0.94 -1.70; S 1.59 -0.93 -1.70; W -1.59 0.89 -3.30; W 1.59 0.89 -3.30; W 0.00 -1.85 -3.29; S -3.18 1.81 -1.74; S 3.18 1.81 -1.74; S 0.00 -3.69 -1.73"}}, "clean_surface": {"band_edges_on_a_Γ_centred_3x3_mesh_from_the_vacuum_eV": {"r²SCAN+rVV10": [-5.95, -3.98], "HSE06+D3(BJ)": [-6.12, -3.79]}, "the_same_at_the_k_points_of_the_adatom's_runs,_which_can_miss_the_edges": {"r²SCAN+rVV10": [-5.98, -3.7], "HSE06+D3(BJ)": [-6.19, -3.47]}}, "free_atom": {"moment_muB": {"r²SCAN+rVV10": 5.0, "rev-vdW-DF2": 5.0, "PBEsol": 5.0, "HSE06+D3(BJ)": 5.0}, "has_fractional_occupations_in": ["rev-vdW-DF2", "PBEsol"], "note": "Each is that method's lowest state, while the real atom has 3 unpaired electrons (by ASE's table)."}, "run_times": ["r²SCAN+rVV10 scan of a sheet's lattice constant in the DFT code (3 atoms): 13 s on 8 vCPUs (AMD EPYC).", "r²SCAN+rVV10 relaxation of a clean slab (48 atoms): 66 s on 16 vCPUs (AMD EPYC).", "search for sites and paths on the learned potential PET-OMat-S v1.0.0 (49 atoms): 97 s on 8 vCPUs (AMD EPYC).", "r²SCAN+rVV10 single points that steer the search in the DFT code, 4 runs (49 atoms): 15 to 22 s each on one H100.", "search for sites and paths on the learned potential PET-OMat-S v1.0.0, corrected to the DFT points so far, 3 runs (49 atoms): 64 to 172 s each on 8 vCPUs (AMD EPYC, Intel Xeon).", "r²SCAN+rVV10 points that settle a minimum, and its search for lower states, in the DFT code, 2 runs (49 atoms): 30 to 42 s each on one H100.", "r²SCAN+rVV10 points that settle a saddle, and its search for lower states, in the DFT code (49 atoms): 50 s on one H100.", "r²SCAN+rVV10 single point of a clean slab, with the search for lower states, in the DFT code (48 atoms): 67 s on 16 vCPUs (AMD EPYC).", "r²SCAN+rVV10 states of a free atom in the DFT code (1 atoms): 68 s on 8 vCPUs (AMD EPYC).", "r²SCAN+rVV10 single point of a clean slab, for its band edges, in the DFT code (48 atoms): 16 s on 32 vCPUs (Intel Xeon).", "r²SCAN+rVV10 single points for the adatom's vibrations in the DFT code, 2 runs (49 atoms): 26 to 28 s each on one H100.", "rev-vdW-DF2 scan of a sheet's lattice constant in the DFT code (3 atoms): 23 s on 8 vCPUs (AMD EPYC).", "rev-vdW-DF2 relaxation of a clean slab, 2 runs (48 atoms): 11 to 73 s each on 16 vCPUs (AMD EPYC, Intel Xeon 6975P-C).", "rev-vdW-DF2 single point of a clean slab, with the search for lower states, in the DFT code (48 atoms): 62 s on 16 vCPUs (Intel Xeon).", "rev-vdW-DF2 states of a free atom in the DFT code (1 atoms): 48 s on 8 vCPUs (AMD EPYC).", "rev-vdW-DF2 points that settle a minimum, and its search for lower states, in the DFT code (49 atoms): 32 s on one H100.", "rev-vdW-DF2 points that settle a saddle, and its search for lower states, in the DFT code (49 atoms): 33 s on one H100.", "PBEsol scan of a sheet's lattice constant in the DFT code (3 atoms): 12 s on 8 vCPUs (AMD EPYC).", "PBEsol relaxation of a clean slab, 2 runs (48 atoms): 9 to 92 s each on 16 vCPUs (AMD EPYC, Intel Xeon).", "PBEsol single point of a clean slab, with the search for lower states, in the DFT code (48 atoms): 34 s on 16 vCPUs (AMD EPYC).", "PBEsol states of a free atom in the DFT code (1 atoms): 22 s on 8 vCPUs (AMD EPYC).", "PBEsol points that settle a minimum, and its search for lower states, in the DFT code (49 atoms): 30 s on one H100.", "PBEsol points that settle a saddle, and its search for lower states, in the DFT code (49 atoms): 34 s on one H100.", "HSE06+D3(BJ) single point of a clean slab, with the search for lower states, in the DFT code (48 atoms): 701 s on 32 vCPUs (AMD EPYC 9755).", "HSE06+D3(BJ) states of a free atom in the DFT code (1 atoms): 238 s on 8 vCPUs (Intel Xeon).", "HSE06+D3(BJ) single point of a clean slab, for its band edges, in the DFT code (48 atoms): 32 s on 32 vCPUs (Intel Xeon).", "HSE06+D3(BJ) single points, with the search for lower states, in the DFT code (49 atoms): 57 s on one H100."]}